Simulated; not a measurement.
{"fragment": "cyclo[C(CH2CH2)CHCHCHCHCH]", "formula": "C8H9", "face": "Ru(10-15)", "about": "Part of a network of reactions for the thermal atomic layer deposition of Ru on itself. The slab was cut from the crystal at rev-vdW-DF2's lattice (a = 2.711, c = 4.276 Å), and is 7.2 Å thick, with its lowest 50% of atoms held. It has narrow (0001) terraces, between steps of both close-packed sorts. In rev-vdW-DF2's tests of this slab with Cl, CO and an adatom, a finer k-mesh than the energies' moved an energy of adsorption by up to 0.01 eV (0.6%), a wider cell (where the site was the same) by 0.01 eV (0.6%), and more held layers by 0.13 eV (7.0%), where the percentages are of those energies' mean size.", "method": "Plane-wave PAW DFT. rev-vdW-DF2 made the structures and vibrations, from starts that learned potentials proposed, and r²SCAN+rVV10, optB88-vdW and RPBE are single points on those structures. optB88-vdW is close kin to rev-vdW-DF2, so their agreement shows little, and RPBE has no dispersion, so it binds large fragments too weakly. A star marks what is adsorbed. Each fragment is alone in its cell on a clean face, where a film that grows is crowded and rough. Energies are electronic, with no zero-point energy unless they say so. The slab is Ru80, with its lowest 40 atoms held, in a cell of 1.35 nm² by 25 Å, with a dipole correction. Its k-mesh is 2×2 shifted for structures and 3×3 for energies, which are extrapolated from a Gaussian smearing of 0.2 eV. Each energy had a search for lower electronic states. rev-vdW-DF2's also tested for a magnet, and the other methods have spin only where it found one. Free molecules and solids were relaxed in rev-vdW-DF2 too, in cells and meshes of their own, and each method has one cutoff for them and the slab. Atoms count as bonded within 1.22 times the sum of their covalent radii plus 0.1 Å, and hollows of different stacking aren't told apart. Wavenumbers are with the slab held still, so by the reduced mass the stretch of a bond to one of its atoms is too low, by up to about half where that atom is much the lighter.", "search": "The learned potential PET-MAD relaxed 112 starts, which were made by docking it at random sites. It then tried 96 changes to the lowest. Another learned potential relaxed 144 more starts. DFT relaxed 5 of the proposed structures.", "known_errors": ["Against 9 binding energies of H, O and small molecules on Ru, Rh and Ir, derived from measurements, the mean absolute error was 0.33 eV (29% of the mean size) in rev-vdW-DF2, 0.49 (43%) in r²SCAN+rVV10, 0.33 (29%) in optB88-vdW and 0.29 (25%) in RPBE. In rev-vdW-DF2, all of them were too strong. RPBE's error is mostly that of NH₃ and two alkanes, which it binds too weakly or not at all. In rev-vdW-DF2, 7 differences between them of over 0.2 eV (0.61 on average) were 25% off, and 100% had the right sign. So rev-vdW-DF2 missed our pass mark (0.2 eV and 25%, with differences under 50% off and 85% right in sign). Trends between faces are barely tested. No measured case had a halogen, a precursor or a large ligand, or was on Mo or a compound.", "A random 75 early fragments were searched again, about three times as hard and from another seed. In rev-vdW-DF2 that found a state over 0.1 eV lower (3% of a mean formation energy) in 6 of them, by at most 0.8 eV. The larger ones among them had had about 50 to 65 starts on PET-MAD, where later ones have 112."], "first_starts_that_became_something_else_on_PET-MAD": {"cyclo[C(CH2CH2)CHCCHCHCH]* + H*": 6, "[CH]1[CH][CH][C]2([CH][CH]1)[CH2][CH2]2*": 6, "cyclo[C(CH2CH2)CHCHCCHCH]* + H*": 6, "cyclo[C(CH2CH2)CCHCHCHCH]* + H*": 5, "others": 4}, "formation_energy_eV": {"reaction": "8 CH4(g) → cyclo[C(CH2CH2)CHCHCHCHCH]* + 11.5 H2(g)", "rev-vdW-DF2": 5.09, "r²SCAN+rVV10": 5.77, "optB88-vdW": 5.15, "RPBE": 7.96, "range": "2.87 eV, 48% of their mean size (0.68 eV without RPBE)", "signs": "agree"}, "in_rev-vdW-DF2": {"bonded": "C to 1 Ru (×7)", "bonds_to_the_slab_Å": {"C1–Ru(s)": [2.1], "C7–Ru(s)": [2.17], "C8–Ru(s)": [2.25], "C10–Ru(s)": [2.4], "C12–Ru(s)": [2.16], "C14–Ru(s)": [2.29], "C16–Ru(s)": [2.36]}, "own_bonds_Å": {"C1–C4": 1.53, "C4–C7": 1.51, "C7–C8": 1.44, "C8–C10": 1.45, "C10–C12": 1.42, "C12–C14": 1.43, "C7–C16": 1.43, "C14–C16": 1.46}, "bader_charge_e": -0.44, "bader_charges_e": {"C1": -0.2, "C4": 0.06, "C7": -0.08, "C8": -0.11, "C10": -0.08, "C12": -0.1, "C14": -0.1, "C16": -0.1}, "work_function_eV": {"clean": 4.87, "with_it": 4.27}, "d_band_centre_of_the_bonded_atoms_when_clean_eV": -1.32, "largest_move_of_a_slab_atom_Å": 0.09, "wavenumbers_cm-1": "60 69 94 182 243 253 270 351 368 385 443 494 523 554 583 646 733 751 789 809 830 861 868 924 951 959 984 1029 1052 1094 1111 1161 1184 1253 1301 1314 1357 1374 1406 1411 1436 1442 2844 2901 2948 2962 3058 3066 3072 3080 3089", "poses_and_their_eV_above_it_on_the_structures_mesh": [["C to 1 Ru (×7)", 0.0], ["C to 1 Ru (×5)", 0.01], ["C to 1 Ru (×7)", 0.12], ["C to 2 Ru; C to 1 Ru (×6)", 0.16]], "structure_Å": "C1 0.00 0.00 1.85; H2 -1.10 0.09 1.79; H3 0.22 -0.97 2.34; C4 0.65 1.15 2.63; H5 0.29 1.13 3.69; H6 1.74 1.00 2.68; C7 0.38 2.53 2.07; C8 -0.92 2.99 1.70; H9 -1.78 2.31 1.73; C10 -1.21 4.42 1.68; H11 -2.25 4.73 1.63; C12 -0.21 5.36 2.06; H13 -0.47 6.34 2.46; C14 1.14 4.92 1.91; H15 1.96 5.60 2.15; C16 1.42 3.49 1.88; H17 2.46 3.17 2.04; Ru(s) 0.76 0.00 -0.10; Ru(s) 0.40 2.69 -0.09; Ru(s) 0.11 5.38 -0.07"}, "run_times": ["a search for a fragment's poses with the learned potential PET-MAD (97 atoms): 877 s on 16 vCPUs (AMD EPYC).", "relaxations with a learned potential, and not DFT (97 atoms): 42 s on one shared H100.", "rev-vdW-DF2 relaxation of a slab, 6 runs (80 to 97 atoms): 45 to 419 s each on 16 vCPUs (AMD EPYC, Intel Xeon).", "rev-vdW-DF2 single point on a slab, with a search for lower electronic states, 4 runs (80 to 97 atoms): 31 to 701 s each on 16 vCPUs (AMD EPYC, Intel Xeon).", "r²SCAN+rVV10 single point on a slab, with a search for lower electronic states, 2 runs (80 to 97 atoms): 170 to 338 s each on 16 vCPUs (AMD EPYC).", "optB88-vdW single point on a slab, with a search for lower electronic states, 2 runs (80 to 97 atoms): 45 to 77 s each on 16 vCPUs (AMD EPYC).", "RPBE single point on a slab, with a search for lower electronic states, 2 runs (80 to 97 atoms): 39 to 76 s each on 16 vCPUs (AMD EPYC).", "rev-vdW-DF2 force constants of an adsorbate by finite differences in the DFT code, 3 runs (97 atoms): 1,288 to 4,945 s each on 16 vCPUs (Intel Xeon)."]}